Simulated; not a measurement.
{"formula": "Sc6Fe2Ga", "space_group": "Immm", "property": "magnetic ordering temperature, exchange couplings and magnons", "method": {"name": "r²SCAN linear response, with a classical Monte Carlo", "program": "The DFT code and UppASD 6.0.2"}, "notes": ["The spins are turned slightly, with all the electrons free to relax, and the energy is mapped on E = −Σ J e·e over pairs of unit vectors, so a positive J favours parallel spins.", "The Curie–Weiss temperature is much rougher than an ordering temperature, and can have the wrong sign where couplings compete.", "A coupling's neighbours are the number of such pairs that an atom of its first site has, on average.", "An element's sites are numbered as they come in the structure.", "The remaining notes are on the crystal's structure and ground state.", "r²SCAN puts the magnetic metals Cr, Fe and Co too low in energy beside many of their compounds, so one that has been made can seem unstable, most of all where that element is among its competing phases.", "r²SCAN can give a metal moments that are too large, or that the real one lacks, and can choose the wrong order."], "caution": "Some of these results are doubtful; see the notes after them.", "values": {"curie_temperature_K": 375, "mean_field_temperature_K": 813, "curie_weiss_temperature_K": 797, "model_keeps_the_order": true, "magnon_bandwidth_meV": 518, "spin_wave_stiffness_meV_Å2": 649, "exchange_stiffness_pJ_per_m": 3.0, "mean_spins_with_what_they_induce_μB": {"Fe1": 1.17, "Fe2": 1.92}, "chief_couplings": [{"pair": "Fe2–Fe2", "distance_Å": 2.17, "neighbours": 1, "J_meV": 135.5}, {"pair": "Fe1–Fe1", "distance_Å": 2.27, "neighbours": 1, "J_meV": 100.4}, {"pair": "Fe1–Fe2", "distance_Å": 3.7, "neighbours": 2, "J_meV": 22.0}, {"pair": "Fe1–Fe2", "distance_Å": 5.63, "neighbours": 4, "J_meV": 6.1}, {"pair": "Fe1–Fe2", "distance_Å": 5.81, "neighbours": 2, "J_meV": 7.6}, {"pair": "Fe1–Fe2", "distance_Å": 7.19, "neighbours": 4, "J_meV": 2.2}]}, "structure": {"cell": {"a": 8.8, "b": 8.92, "c": 9.219}, "sites": [["Sc", "8l", 0, 0.2079, 0.1819], ["Sc", "8m", 0.2962, 0, 0.2403], ["Sc", "8n", 0.3168, 0.2782, 0], ["Fe", "4e", 0.1291, 0, 0], ["Fe", "4i", 0, 0, 0.3822], ["Ga", "2b", 0, 0.5, 0.5], ["Ga", "2d", 0.5, 0, 0.5]], "relaxed_in": "r²SCAN", "starting_structure": "a calculated one from the Alexandria database"}, "ground_state": {"method": "r²SCAN", "program": "dft", "energy_above_hull_meV_per_atom": 54, "magnetic_order": "ferromagnetic"}, "notes_on_the_results": {"notes": ["In this calculation it is a metal. The moments on Sc1 (0.34 μB), Sc2 (0.16 μB) and Sc3 (0.41 μB) count as induced, and not as spins. Induced moments are by Hirshfeld's partitioning. The spins of Fe2 are given the atoms' own moments, by Hirshfeld's partitioning, since the DFT code's figure for the moment that turns with each is much smaller, or of the other sign. The magnons depend on that choice, and are rough.", "All of one atom's couplings add up to: Fe1 +193, Fe2 +224 meV. The model fades them out between 12 and 24 Å, and each sum is of the faded ones, though the chief couplings are given whole.", "In the model this order is stable against every small turn, so no spiral, canting or other order lies lower.", "Pairs with the small moments of Fe1 carry 69% of the couplings. Such moments change their size as they turn, which the model leaves out, so the temperatures are rough.", "The magnons are from linear spin-wave theory without anisotropy. Their stiffness is the geometric mean of three principal values that run from 240 to 1600 meV Å². The stiffness is for the crystal's own net moment, which is 0.68 times the sum of the model's spins. The higher magnons would be broadened by the electrons' spin flips.", "The response is on a k-mesh of 256 points, with a smearing of 0.1 eV.", "A metal's distant couplings converge slowly. In our test on 142 metals of up to 16 atoms, by the force theorem, a k-mesh 1.5 times as fine, with the couplings faded out by 36 Å, changed the mean-field temperature by a median 1%. It changed those stiffnesses and magnon speeds that we would give as values by a median 3%, and one in ten by over 14%, and it reversed the order's stability against small turns in 9 of the metals."]}, "run_times": {"this_property": ["r²SCAN single point (18 atoms, 45 k-points, spin-polarised, light settings): 35 s on 4 vCPUs (Intel Xeon).", "r²SCAN single point with exchange couplings (18 atoms, 256 k-points, spin-polarised): 22 min on 16 vCPUs (Intel Xeon).", "UppASD, classical Heisenberg Monte Carlo temperature scan with the model's ground state and spin waves (4 spins and 1,296 couplings per cell, supercells of some thousands of spins): 5.7 min on 2 vCPUs (AMD EPYC).", "Together these used 6.2 vCPU-hours."]}}